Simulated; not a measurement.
{"formula": "ZrV2B4", "space_group": "Immm", "property": "optical response and colour of a metal", "method": {"name": "r²SCAN", "program": "dft", "known_error": "In our tests on 21 metals, its reflectance near 633 nm missed the measured one by 4 percentage points in the median, but by 19 to 28 in copper, TiN and AuAl₂, and in an earlier test by 38 in VN."}, "notes": ["The spectrum is that of independent particles, without local fields or spin–orbit coupling. The free electrons' damping isn't calculated, but taken as 0.1 eV. The transitions between bands are smeared by 0.1 eV, and their lifetimes, which would smooth peaks and dips, are left out.", "A reflectance is a flat surface's at normal incidence, and the colour is that of its mirror reflection in daylight. They and ε are means over polarisations. The film is free-standing and has that mean ε, and the sunlight is AM1.5G. The sphere is far smaller than the wavelength, and a value for a range is a mean over photon energy.", "The lowest plasmon is taken as the first energy at which ε₁ rises through zero with an ε₂ under 2, or under 5 if that zero is sharp. The strongest peak of energy loss can lie far higher. Over 8 eV ε₁ often grazes zero, so the plasmon can be many eV wide, and another zero could have counted. Its energy hasn't been tested against measurement."], "structure": {"cell": {"a": 3.066, "b": 3.239, "c": 13.562}, "sites": [["Zr", "2a", 0, 0, 0], ["V", "4j", 0.5, 0, 0.1894], ["B", "4i", 0, 0, 0.4276], ["B", "4j", 0.5, 0, 0.3584]], "relaxed_in": "r²SCAN", "starting_structure": "a calculated one from the Alexandria database"}, "values": {"unscreened_plasma_energy_of_free_electrons_eV": 3.2, "least_unscreened_plasma_energy_over_polarisations_eV": 2.96, "polarisation_of_plasmon_and_onset": "along a", "lowest_plasmon_eV": 22.5, "interband_onset_eV": null, "reflectance_percent": {"450 nm": 47, "550 nm": 51, "633 nm": 54, "650 nm": 54}, "permittivity_at_633_nm": {"ε1": 1.0, "ε2": 21}, "interband_ε2": {"0.5 eV": 66, "0.75 eV": 49, "1 eV": 40, "1.25 eV": 32, "1.5 eV": 31, "2 eV": 21, "3 eV": 15, "5 eV": 11}, "colour_CIELAB": {"L*": 77, "a*": 0, "b*": 4, "C*": 4}, "sunlight_absorbed_by_an_opaque_piece_percent": 43, "daylight_through_a_10_nm_film_percent": 23, "width_of_hyperbolic_range_eV": 0.0, "absorption_of_a_small_sphere_in_water_um2_per_um3": {"400 to 700 nm": 13, "700 to 1350 nm": 4.6}, "mean_interband_ε2_from_800_to_2500_nm": 42}, "ground_state": {"method": "r²SCAN", "program": "dft", "energy_above_hull_meV_per_atom": 124, "magnetic_order": "none"}, "notes_on_the_results": {"notes": ["The free electrons' plasma energy is 3.20 eV (3.6 along a, 3.0 along b and 3.0 along c). The plasmon is given for light polarised along a, where the crystal conducts best. That polarisation's ε₁ first rises through zero at 1.56 eV, but with an ε₂ of 22 that is too damped to count as a plasmon. The lowest zero that is sharp, or has little loss, is the plasmon at 22.50 eV.", "Up to 8 eV, the mean ε₂ of the transitions between bands has a local peak of 13 at 4.6 eV. For light polarised along a, the ε₂ of the transitions between bands is already over 1 at 0.3 eV, the lowest energy that is looked at, so no onset is given. A clear window, in which it stays under 1 just above the plasmon, is looked for only where the plasmon lies under 5 eV.", "At 633 nm, by axis, ε is 3.6 + 19i along a, −2.2 + 23i along b and 1.7 + 22i along c. Depending on the polarisation, it reflects 50% along a, 58% along b and 54% along c, a contrast of 7 points by the unrounded values.", "The absorption of a small sphere of it in water has no strong, clear peak between 0.5 and 5 eV, but rises to 44 μm² per μm³ by 5 eV. The sphere's plasmon needs ε₁ near −3.5 and a small ε₂.", "From 5.21 eV to 6.81 eV, ε₁ is negative for one polarisation and positive for another, and that is the widest of several such stretches. But to count as hyperbolic it has to be larger in size than ε₂ in both, and no such range is 0.05 eV wide. Within that stretch it comes nearest at 5.59 eV, where ε is 0.92 + 7.1i along a, −1.1 + 8.4i along b and 0.16 + 10i along c."]}, "run_times": {"this_property": ["r²SCAN single point with independent-particle optics (7 atoms, 1,125 k-points, 65 bands, k·p interpolation between the k-points): 66 s on 4 vCPUs (Intel Xeon)."]}}